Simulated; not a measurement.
{"formula": "LaCu2Zn4", "space_group": "I4/mmm", "property": "optical response and colour of a metal", "method": {"name": "r²SCAN", "program": "dft", "known_error": "In our tests on 21 metals, its reflectance near 633 nm missed the measured one by 4 percentage points in the median, but by 19 to 28 in copper, TiN and AuAl₂, and in an earlier test by 38 in VN."}, "notes": ["The spectrum is that of independent particles, without local fields or spin–orbit coupling. The free electrons' damping isn't calculated, but taken as 0.1 eV. The transitions between bands are smeared by 0.1 eV, and their lifetimes, which would smooth peaks and dips, are left out.", "A reflectance is a flat surface's at normal incidence, and the colour is that of its mirror reflection in daylight. They and ε are means over polarisations. The film is free-standing and has that mean ε, and the sunlight is AM1.5G. The sphere is far smaller than the wavelength, and a value for a range is a mean over photon energy. The dip is the lowest clear local minimum from 390 to 750 nm, and its place is only rough.", "r²SCAN puts the filled d bands of Cu too high, so any transitions from them begin too low, in a true metal by some tenths of an eV. r²SCAN misplaces the f levels of La, so the transitions from or to them are unreliable.", "The lowest plasmon is taken as the first energy at which ε₁ rises through zero with an ε₂ under 2, or under 5 if that zero is sharp. The strongest peak of energy loss can lie far higher. Over 8 eV ε₁ often grazes zero, so the plasmon can be many eV wide, and another zero could have counted. Its energy hasn't been tested against measurement."], "values": {"unscreened_plasma_energy_of_free_electrons_eV": 4.95, "least_unscreened_plasma_energy_over_polarisations_eV": 4.63, "polarisation_of_plasmon_and_onset": "along c", "lowest_plasmon_eV": 13.51, "interband_onset_eV": null, "reflectance_percent": {"450 nm": 66, "550 nm": 59, "633 nm": 60, "650 nm": 61}, "permittivity_at_633_nm": {"ε1": -4.8, "ε2": 23}, "dip_in_reflectance": {"wavelength_nm": 580, "reflectance_percent": 58}, "interband_ε2": {"0.5 eV": 40, "0.75 eV": 35, "1 eV": 22, "1.25 eV": 39, "1.5 eV": 36, "2 eV": 23, "3 eV": 12, "5 eV": 7.0}, "plasmonic_quality_−ε1/ε2_at_633_nm": 0.2, "colour_CIELAB": {"L*": 82, "a*": 0, "b*": -5, "C*": 5}, "sunlight_absorbed_by_an_opaque_piece_percent": 37, "daylight_through_a_10_nm_film_percent": 17, "width_of_hyperbolic_range_eV": 0.0, "absorption_of_a_small_sphere_in_water_um2_per_um3": {"400 to 700 nm": 13, "700 to 1350 nm": 4.3}, "mean_interband_ε2_from_800_to_2500_nm": 35}, "structure": {"cell": {"a": 6.645, "c": 5.115}, "sites": [["La", "2a", 0, 0, 0], ["Cu", "4d", 0, 0.5, 0.25], ["Zn", "8h", 0.3087, 0.3087, 0]], "relaxed_in": "r²SCAN", "starting_structure": "a calculated one from the Alexandria database"}, "ground_state": {"method": "r²SCAN", "program": "dft", "energy_above_hull_meV_per_atom": 95, "magnetic_order": "none"}, "notes_on_the_results": {"notes": ["The free electrons' plasma energy is 4.95 eV (4.6 across c and 5.5 along c). The plasmon is given for light polarised along c, where the crystal conducts best. That polarisation's ε₁ first rises through zero at 1.18 eV, but with an ε₂ of 18 that is too damped to count as a plasmon. The lowest zero that is sharp, or has little loss, is the plasmon at 13.51 eV.", "Up to 8 eV, the mean ε₂ of the transitions between bands has local peaks of 47 at 0.6 eV and 43 at 1.4 eV. For light polarised along c, the ε₂ of the transitions between bands is already over 1 at 0.3 eV, the lowest energy that is looked at, so no onset is given. A clear window, in which it stays under 1 just above the plasmon, is looked for only where the plasmon lies under 5 eV.", "At 633 nm, by axis, ε is −7.6 + 25i across c and 0.86 + 20i along c. Depending on the polarisation, it reflects 63% across c and 53% along c, a contrast of 10 points.", "The absorption of a small sphere of it in water has no strong, clear peak between 0.5 and 5 eV, but rises to 77 μm² per μm³ by 5 eV. The sphere's plasmon needs ε₁ near −3.5 and a small ε₂.", "From 1.88 eV to 2.36 eV, ε₁ is negative for one polarisation and positive for another, and that is the widest of several such stretches. But to count as hyperbolic it has to be larger in size than ε₂ in both, and no such range is 0.05 eV wide. Within that stretch it comes nearest at 2.16 eV, where ε is −4.0 + 24i across c and 2.5 + 22i along c."]}, "run_times": {"this_property": ["r²SCAN single point with independent-particle optics (7 atoms, 9×9×9 k-mesh, 97 bands, k·p interpolation between the k-points): 1.7 min on 4 vCPUs (Intel Xeon)."]}}